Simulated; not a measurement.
{"formula": "K2Zn3AlF12", "space_group": "R-3m", "property": "magnetic ground state among collinear orders", "method": {"name": "r²SCAN", "program": "dft", "known_error": "On oxides and halides that come out as metals without a U in our tests, it told rightly whether a magnet has a net moment or is an antiferromagnet in 25 of 44, and gave moments to 32 of 38 that have no magnetic order. Its competing phases and elements may have used any of our builds. Put on one zero, their energies agreed within 0.13 meV per atom in nine of ten, but about one magnetic run in fifty ended in another state."}, "notes": ["The moments are spins alone, and a site's is that within a sphere whose radius is about 0.4 of its atom's shortest bond.", "A label such as F2 counts that element's sites, in the structure's order.", "Without a U, r²SCAN can turn an insulating oxide or halide with moments into a metal.", "r²SCAN can give a metal moments that are too large, or that the real one lacks, and can choose the wrong order."], "caution": "Some of these results are doubtful; see the notes after them.", "structure": {"cell": {"a": 7.129, "c": 17.664}, "sites": [["K", "6c", 0, 0, 0.3426], ["Zn", "9d", 0.5, 0, 0.5], ["Al", "3a", 0, 0, 0], ["F", "18h", 0.1211, 0.8789, 0.9433], ["F", "18h", 0.1289, 0.8711, 0.198]], "relaxed_in": "r²SCAN", "starting_structure": "a calculated one from the Alexandria database"}, "values": {"magnetic_order": "ferromagnetic", "kind_of_order_is_decided_in_this_method": false, "net_moment_μB_per_formula_unit": 0.94, "magnetisation_T": 0.042, "site_moments_μB": {"Zn": 0.13, "F2": 0.09}, "spin_polarisation_at_fermi_level_percent": -14, "list_of_orders": [{"order": "parallel spins", "energy_meV_per_magnetic_atom": 0}, {"order": "no moments", "energy_meV_per_magnetic_atom": 7.8}]}, "ground_state": {"method": "r²SCAN", "program": "dft", "energy_above_hull_meV_per_atom": 22}, "notes_on_the_results": {"notes": ["By their coarse meshes of k-points, the list's energies can be several meV off.", "The polarisation is averaged over about 0.1 eV, and is negative since it favours the minority spin.", "The crystal's relaxation moved far from the starting structure.", "The magnetic order is undecided, since a rougher run with opposed spins, which are slight within the atomic spheres, ended near or below parallel spins and wasn't followed up. The values are for the lowest of the other states.", "No state is clearly lower than this one, of those found from seven collinear starts. The list's distances and energies, per Zn, are from rougher runs with fewer k-points, on the structure relaxed from parallel spins. With the full k-points, and relaxed only where that promised a gain, the best other state lies 6.1 meV per Zn higher. One rougher run, whose opposed spins are slight within the atomic spheres, ended 0.2 meV per Zn above parallel spins, and isn't counted among the other states. So parallel spins may lead by less or not at all.", "The majority spin has a gap of 5.83 eV, with the Fermi level within 0.05 eV of its lower edge."]}}